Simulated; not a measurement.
{"formula": "V3WMo", "space_group": "C2/m", "property": "relaxed structure and formation energy", "method": {"name": "r²SCAN", "program": "dft", "known_error": "On alloys and other crystals with few anions or none in our tests, it missed measured formation enthalpies by 0.05 eV per atom and volumes by 1.5% on average. Its competing phases and elements may have used one too. Put on one zero, their energies agreed within 0.13 meV per atom in nine of ten, but about one magnetic run in fifty ended in another state."}, "notes": ["A learned potential took the relaxation's first steps, and DFT finished it. No distortion of lower symmetry was looked for, except any that an order of spins or orbitals brings, so the crystal may be unstable against one.", "The values with spin–orbit coupling rest on a further run, with no atom moved. All the others leave it out.", "The hull is built from a list of measured and predicted phases of these elements, in the same method. Most of those were relaxed by a learned potential and then loosely by DFT, which in a few left the potential's cell as it was.", "In our tests the cohesive energies of 22 transition metals missed by 0.4 eV per atom on average, and a compound carries its elements' errors in proportion.", "The states at the Fermi level are averaged over about 0.1 eV.", "A label such as V1 counts that element's sites, in the structure's order.", "The formation energy is relative to bcc V, bcc W and bcc Mo.", "Our list of phases has no other structure of this formula, so none was compared."], "values": {"formation_energy_eV_per_atom": -0.087, "energy_above_hull_meV_per_atom": 10, "cohesive_energy_eV_per_atom": 5.61, "band_gap_eV": 0.0, "states_at_fermi_level_per_eV_per_atom": 1.01, "unenhanced_sommerfeld_coefficient_mJ_per_K2_per_mol_of_atoms": 2.39, "density_g_per_cm3": 10.14, "volume_Å3_per_atom": 14.17, "magnetic_order": "none", "formation_energy_with_spin_orbit_eV_per_atom": -0.082, "band_gap_with_spin_orbit_eV": 0.0, "states_at_fermi_level_with_spin_orbit_per_eV_per_atom": 1.01, "dimensions_of_bonding": 3, "is_polar": false, "nearest_neighbours_Å": {"Mo–Mo": 2.6, "V–W": 2.6, "V–Mo": 2.62}, "neighbours": {"V1": "2 W at 2.60 and 3.03 Å, 8 V at 2.62 to 3.03 Å and 4 Mo (2 at 2.62 and 2 at 3.06 Å)", "V2": "3 Mo (2 at 2.63 and 1 at 2.66 Å), 7 V (1 at 2.65 and 6 at 3.02 to 3.06 Å) and 4 W (1 at 2.65, 2 at 2.66 and 1 at 2.67 Å)", "V3": "3 W (2 at 2.61 and 1 at 2.64 Å), 8 V (3 at 2.63 to 2.64 and 5 at 3.03 to 3.06 Å) and 3 Mo (2 at 2.66 and 1 at 3.04 Å)", "W": "9 V (8 at 2.60 to 2.67 and 1 at 3.03 Å), 2 W at 3.04 Å and 3 Mo (2 at 3.07 and 1 at 3.08 Å)", "Mo": "1 Mo at 2.60 Å, 10 V (7 at 2.62 to 2.66 and 3 at 3.04 to 3.06 Å) and 3 W (2 at 3.07 and 1 at 3.08 Å)"}, "lowest_mixture_of_other_formulas": [{"formula": "V3Mo2", "space_group": "R-3m", "share_of_atoms": 0.472, "formation_energy_eV_per_atom": -0.121, "structure_is_by_analogy": true}, {"formula": "V4W5", "space_group": "C2/m", "share_of_atoms": 0.36, "formation_energy_eV_per_atom": -0.09, "structure_is_from": "OQMD"}, {"formula": "V14Mo", "space_group": "P-1", "share_of_atoms": 0.168, "formation_energy_eV_per_atom": -0.04, "structure_is_from": "our own calculations"}], "energy_above_that_mixture_meV_per_atom": 10}, "structure": {"cell": {"a": 12.52, "b": 4.295, "c": 5.325, "beta": 98.29}, "sites": [["V", "4i", 0.0017, 0, 0.2468], ["V", "4i", 0.1986, 0, 0.6474], ["V", "4i", 0.3998, 0, 0.0483], ["W", "4i", 0.1988, 0, 0.1456], ["Mo", "4i", 0.4013, 0, 0.5493]], "relaxed_in": "r²SCAN", "before_relaxation": {"source": "a calculated one from the Alexandria database", "space_group": "C2/m", "cell": {"a": 12.627, "b": 4.327, "c": 5.337, "beta": 98.32}, "sites": [["V", "4i", 0.0015, 0, 0.2468], ["V", "4i", 0.1989, 0, 0.6482], ["V", "4i", 0.3999, 0, 0.0487], ["W", "4i", 0.1989, 0, 0.1462], ["Mo", "4i", 0.4012, 0, 0.5496]]}}, "notes_on_the_results": {"notes": ["The relaxed crystal is itself among the listed phases, one from Alexandria.", "No lower state came from starting with parallel or opposed spins."]}, "run_times": {"relaxation_and_ground_state": ["The learned potential PET-OMat, first guess at the structure, which DFT may not use (10 atoms): 9 s on 4 vCPUs (Intel Xeon).", "r²SCAN single point, 4 runs (10 atoms): from 14 s (240 k-points, light settings) to 25 s (270 k-points, light settings) on 4 vCPUs (AMD EPYC), summing to 88 s.", "r²SCAN single point, 16 runs: from 9 s (10 atoms, 240 k-points, spin-polarised, light settings) to 42 s (20 atoms, 144 k-points, spin-polarised, light settings) on 16 vCPUs (AMD EPYC), summing to 4.8 min.", "r²SCAN relaxation, 2 runs (10 atoms, 7 steps): 17 s (288 k-points) and 29 s (672 k-points) on 16 vCPUs (AMD EPYC).", "r²SCAN single point with band energies (10 atoms, 360 k-points, bands at 404 k-points): 18 s on 16 vCPUs (AMD EPYC).", "r²SCAN single point with density of states (10 atoms, 162 k-points, 1,296-point k-mesh for the density of states): 11 s on 16 vCPUs (AMD EPYC).", "r²SCAN+SOC single point with density of states (10 atoms, 162 k-points, 1,296-point k-mesh for the density of states): 46 s on 16 vCPUs (AMD EPYC).", "Together these used 1.9 vCPU-hours."]}}